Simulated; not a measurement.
{"formula": "Cs3AcSb2O6", "space_group": "P-3m1", "property": "refractive index and optical absorption", "method": {"name": "r²SCAN+rVV10 by independent particles, moved to HSE06's gap, without excitons, local fields, phonons or spin–orbit coupling", "program": "dft", "known_error": "In our tests on 54 crystals with direct gaps over 1.2 eV, it missed the refractive index measured below the gap by 3% on average, while Abbe numbers were about a quarter too high, and absorption near the edge was often only half the measured."}, "notes": ["The remaining notes are on the crystal's structure and ground state.", "The gap in r²SCAN+rVV10 is typically 20 to 30% too narrow, by our tests."], "caution": "Some of these results are doubtful; see the notes after them.", "structure": {"cell": {"a": 6.439, "c": 7.886}, "sites": [["Cs", "1a", 0, 0, 0], ["Cs", "2d", "1/3", "2/3", 0.3362], ["Ac", "1b", 0, 0, 0.5], ["Sb", "2d", "1/3", "2/3", 0.8031], ["O", "6i", 0.1805, 0.8195, 0.6857]], "relaxed_in": "r²SCAN+rVV10", "starting_structure": "a calculated one from the Alexandria database"}, "values": {"refractive_index_at_long_wavelengths": 1.88, "electronic_permittivity": 3.53, "refractive_index_at_589_nm": 1.93, "refractive_index_at_589_nm_by_polarisation": {"across c": 1.96, "along c": 1.88}, "birefringence_at_long_wavelengths": 0.06, "birefringence_at_589_nm": 0.075, "abbe_number": 22, "onset_of_direct_absorption_at_1_per_μm_eV": 4.13, "onset_above_band_gap_eV": 0.11, "onset_of_direct_absorption_at_10_per_μm_eV": 4.22, "direct_absorption_at_589_nm_per_μm": 0, "efficiency_of_an_ideal_solar_cell_0.5_μm_thick_by_direct_absorption_percent": 0.0}, "ground_state": {"method": "r²SCAN+rVV10", "program": "dft", "energy_above_hull_meV_per_atom": 0, "magnetic_order": "none"}, "notes_on_the_results": {"notes": ["Every transition is moved up by 0.72 eV, which makes the least direct gap 4.13 eV, as in HSE06. The band gap in HSE06 is 4.02 eV, and without phonons nothing is absorbed between the two.", "The transition across r²SCAN+rVV10's least direct gap, at Γ, is allowed: its Kane energy 2|p|²/m is 2.37 eV, as a mean over polarisations (3.5 across c and 0.00 along c). That is summed over the 2 transitions within about 0.03 eV of the lowest.", "The polarisations' onsets lie close together: their spread, from where one reaches 1 per μm to where all do, is 0.08 eV.", "Up to 11 eV, the mean ε₂, smoothed by 0.1 eV, has 5 peaks, of which the lowest in energy and the most prominent are 3.0 at 4.4 eV, 2.3 at 5.3 eV, 3.7 at 7.1 eV and 3.6 at 9.1 eV.", "Spin–orbit coupling, which is left out, narrows the least direct gap by 0.06 eV, and may move the onsets by as much.", "The onsets share the error of HSE06's gap. In our tests on crystals other than halides to which it gave 4 to 6 eV, HSE06 missed 14 measured band gaps by 0.4 eV on average, nearly always too narrow, and 28 edges of absorption by as much, either way."]}, "run_times": {"this_property": ["HSE06 single point with band energies (12 atoms, 18 k-points, bands at 3 k-points): 22 s on 16 vCPUs (AMD EPYC).", "r²SCAN+rVV10 single point with independent-particle optics, 2 runs (12 atoms, 72 k-points): 29 s (1 k-point for the optics, 36 empty bands) and 8.1 min (65 empty bands, k·p interpolation between the k-points) on 4 vCPUs (AMD EPYC).", "Together these used 40 vCPU-minutes."]}}